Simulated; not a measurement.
{"formula": "Na2Ca3NpS6", "space_group": "C2/m", "property": "magnetic ground state among collinear orders", "method": {"name": "r²SCAN", "program": "dft", "known_error": "On compounds of Ce, Yb and the actinides in our tests, it told rightly whether a magnet has a net moment or is an antiferromagnet in 29 of 41, and gave moments to 30 of 43 that have no magnetic order."}, "notes": ["The moments are spins alone, and a site's is that within a sphere whose radius is about 0.4 of its atom's shortest bond.", "A label such as S1 counts that element's sites, in the structure's order.", "The values with spin–orbit coupling rest on a further run, with no atom moved and the spins started along c. All the others leave it out. A small change in an actinide's spin doesn't show that the coupling matters little.", "A partly filled 5f shell has several states in r²SCAN, and a calculation can end in one that is up to 0.1 eV per atom above the lowest, with another gap and another ranking of the magnetic orders.", "The moments on neptunium are the spins alone, without the orbital moment, which opposes the spin and is usually as large or larger. The real moments on neptunium, and their order, may be quite different, or they may vanish.", "The fillings of the 5f orbitals in these states weren't compared, so some of the difference between them may not be a coupling of the spins.", "r²SCAN puts the filled 5f levels of neptunium too high and the empty ones too low, so the real gap may be much wider than r²SCAN's."], "caution": "Some of these results are doubtful; see the notes after them.", "values": {"magnetic_order": "antiferromagnetic", "kind_of_order_is_decided_in_this_method": true, "net_moment_μB_per_formula_unit": 0.0, "site_moments_μB": {"Np": [2.95, -2.95], "S1": [0.03, -0.03]}, "with_spin_orbit": {"sizes_of_spin_moments_μB": {"Np": 2.79}}, "without_it_on_the_same_k_points": {"sizes_of_spin_moments_μB": {"Np": 2.95}}, "list_of_orders": [{"order": "the ground state's order (spins opposed in all of the Np–Np pairs at 6.91 Å, half at 6.96 Å and all at 7.00 Å)", "energy_meV_per_magnetic_atom": -153}, {"order": "spins opposed in none of the Np–Np pairs at 6.91 Å, half at 6.96 Å and all at 7.00 Å", "energy_meV_per_magnetic_atom": -153}, {"order": "spins opposed in all of the Np–Np pairs at 6.91 Å, none at 6.96 Å and none at 7.00 Å", "energy_meV_per_magnetic_atom": -1.7}, {"order": "spins opposed in all of the Np–Np pairs at 6.91 Å, all at 6.96 Å and none at 7.00 Å", "energy_meV_per_magnetic_atom": -1.4}, {"order": "parallel spins", "energy_meV_per_magnetic_atom": 0}]}, "structure": {"cell": {"a": 6.979, "b": 12.061, "c": 6.915, "beta": 109.65}, "sites": [["Na", "4g", 0, 0.1656, 0], ["Ca", "2c", 0, 0, 0.5], ["Ca", "4h", 0, 0.3294, 0.5], ["Np", "2b", 0, 0.5, 0], ["S", "4i", 0.2687, 0, 0.2456], ["S", "8j", 0.2414, 0.3418, 0.25]], "relaxed_in": "r²SCAN", "starting_structure": "a calculated one from the Alexandria database"}, "ground_state": {"method": "r²SCAN", "program": "dft", "energy_above_hull_meV_per_atom": 13}, "notes_on_the_results": {"notes": ["By their coarse meshes of k-points, the list's energies can be several meV off.", "Spins are opposed in all of the Np–Np pairs at 6.92 Å and in 2/3 at 6.97 Å. The spins form alternating (1 1 −1) layers, 5.1 Å apart. With its spins parallel, the net moment is 3.00 μB per formula unit, which counts the spin outside the spheres too.", "This is the lowest state found from seven collinear starts. The list's distances and energies, per Np, are from rougher runs with fewer k-points, on the structure relaxed from parallel spins. With the two compared states relaxed and with the full k-points, this state lies 154 meV per Np below parallel spins. The list leaves out further states, from −0.2 up."]}}